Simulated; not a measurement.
{"formula": "CsTc(O2)2NCl", "space_group": "P2_12_12_1", "property": "spin–orbit splittings at the band edges", "method": {"name": "r²SCAN with spin–orbit coupling", "program": "dft", "known_error": "In our tests on 11 semiconductors with no atom heavier than tellurium, r²SCAN's split-off energies were typically 5% under the measured ones (in Carrier and Wei, arXiv:cond-mat/0403409), while its gaps are usually too narrow, and its spin splittings have had only one test against measurement (Sakano et al., arXiv:1205.3005)."}, "notes": ["The bands, and so the gap, were made self-consistent with spin–orbit coupling, with no atom moved.", "Coordinates of k are in the reciprocal axes of the conventional cell.", "The remaining notes are on the crystal's structure and ground state.", "The gap in r²SCAN is typically 20 to 30% too narrow, by our tests."], "structure": {"cell": {"a": 6.402, "b": 8.626, "c": 11.426}, "sites": [["Cs", "4a", 0.218, 0.1196, 0.1734], ["Tc", "4a", 0.2081, 0.4225, 0.5565], ["O", "4a", 0.0665, 0.4584, 0.1271], ["O", "4a", 0.0872, 0.4247, 0.0058], ["O", "4a", 0.111, 0.2351, 0.4775], ["O", "4a", 0.1791, 0.3505, 0.3967], ["N", "4a", 0, 0.0232, 0.9198], ["Cl", "4a", 0.2136, 0.2756, 0.7309]], "relaxed_in": "r²SCAN", "starting_structure": "a measured one from the Crystallography Open Database"}, "values": {"r²SCAN_gap_without_the_coupling_eV": 2.85, "r²SCAN_gap_with_the_coupling_eV": 2.82, "valence_top_at": "near k = (0.08, 0, 0)", "conduction_bottom_at": "near k = (0, 0.25, 0)", "valence_spin_splitting_meV": 2, "valence_spin_splitting_coefficient_α_eV_Å": "under 0.05", "conduction_spin_splitting_meV": 29}, "ground_state": {"method": "r²SCAN", "program": "dft", "energy_above_hull_meV_per_atom": 592, "magnetic_order": "none"}, "notes_on_the_results": {"notes": ["Without the coupling, neither edge is a threefold level that lies clear of the other bands, so no split-off energy is given.", "Spins at the valence edge: the band's two branches lie 2.3 meV apart. The edge lies 0.082 Å⁻¹ from Γ, where time reversal makes them meet, and under 1 meV higher than the band there. Near Γ they have no splitting that is linear in k, or one with a coefficient under 0.05 eV Å. The fit gives about 0.015, which is too small to be resolved here.", "Spins at the conduction edge: the band's two branches lie 29 meV apart. The edge lies 0.182 Å⁻¹ from Γ, where time reversal makes them meet, and 17 meV lower than the band there. The mean of the two branches is lower at the edge too, and without the coupling the edge already lies 0.18 Å⁻¹ from Γ. So it has been moved by something besides the splitting, and no linear coefficient describes it. Close to Γ the band's branches part by 2αk, with α of 0.18 eV Å along [0 0 1], 0.13 along [0 1 0], and next to nothing at right angles to both, which doesn't count as the edge's."]}, "run_times": {"this_property": ["r²SCAN+SOC single point with band energies (32 atoms, 18 k-points, with a search for the band edges over many further k-points): 5.4 min on 16 vCPUs (Intel Xeon)."]}}